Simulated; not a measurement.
{"formula": "C7H14N4O5S", "space_group": "P1", "property": "effective masses", "method": {"name": "r²SCAN+rVV10 without spin–orbit coupling or phonons, as the bare bands' conductivity masses, averaged over each edge's carriers at 300 K", "program": "The DFT code and BoltzTraP2 26.3.1"}, "notes": ["A carrier's mass is the harmonic mean over directions.", "The distance to the next band is the least at one k-point, among the states within 0.1 eV of the edge.", "A density-of-states mass gives the effective density of states at 300 K, and can lie under the conductivity mass where a band isn't parabolic.", "Values are capped at 50 mₑ. A heavier mass is only rough, and the interpolation's noise can make it far too light.", "Coordinates of k are in the reciprocal axes of the conventional cell.", "The remaining notes are on the crystal's structure and ground state.", "In a crystal of molecules, the gap in r²SCAN+rVV10 was typically 35 to 45% narrower than by G₀W₀ in our tests."], "structure": {"cell": {"a": 4.76, "b": 5.269, "c": 10.508, "alpha": 101.94, "beta": 92.39, "gamma": 89.27}, "sites": [["C", "1a", 0, 0, 0], ["C", "1a", 0.0091, 0.9647, 0.2392], ["C", "1a", 0.1944, 0.1923, 0.2931], ["C", "1a", 0.493, 0.4402, 0.4336], ["C", "1a", 0.8118, 0.0533, 0.8874], ["C", "1a", 0.8287, 0.9901, 0.1186], ["C", "1a", 0.9757, 0.0722, 0.7691], ["H", "1a", 0.0937, 0.8937, 0.7351], ["H", "1a", 0.0848, 0.4397, 0.8372], ["H", "1a", 0.1439, 0.7929, 0.212], ["H", "1a", 0.154, 0.1563, 0.0264], ["H", "1a", 0.2434, 0.2035, 0.5943], ["H", "1a", 0.3208, 0.7633, 1.004], ["H", "1a", 0.4458, 0.9695, 0.517], ["H", "1a", 0.4898, 0.287, 0.8803], ["H", "1a", 0.5779, 0.6627, 0.2953], ["H", "1a", 0.6611, 0.8932, 0.8577], ["H", "1a", 0.6988, 0.1642, 0.1408], ["H", "1a", 0.7339, 0.6211, 0.0421], ["H", "1a", 0.827, 0.1022, 0.6912], ["H", "1a", 0.9407, 0.925, 0.416], ["O", "1a", 0.1375, 0.7578, 0.9569], ["O", "1a", 0.1753, 0.2788, 0.7946], ["O", "1a", 0.6396, 0.7752, 0.0909], ["O", "1a", 0.6669, 0.2908, 0.9327], ["O", "1a", 0.8241, 0.9254, 0.3363], ["N", "1a", 0.2698, 0.0792, 0.5067], ["N", "1a", 0.2798, 0.368, 0.2326], ["N", "1a", 0.3171, 0.2301, 0.4158], ["N", "1a", 0.4617, 0.5181, 0.3198], ["S", "1a", 0.6906, 0.5651, 0.5661]], "relaxed_in": "r²SCAN+rVV10", "starting_structure": "a measured one from the Crystallography Open Database"}, "values": {"electron_mass_mₑ": 3.3, "electron_masses_by_direction_mₑ": {"along b": 1.5, "along a": 3.9, "normal to the ab plane": "over 50"}, "electron_density_of_states_mass_mₑ": 4.2, "effective_density_of_conduction_states_at_300_K_per_cm3": 2.1e+20, "conduction_bottom_at": "zone-boundary point k = (0, 0.5, 0)", "distance_to_the_next_conduction_band_eV": 0.36, "hole_mass_mₑ": 14, "hole_masses_by_direction_mₑ": {"at 5° from b": 5.2, "at 10° from the normal to the bc plane": 49, "at 11° from the normal to the ab plane": "over 50"}, "hole_density_of_states_mass_mₑ": 12, "effective_density_of_valence_states_at_300_K_per_cm3": 1e+21, "valence_top_at": "zone-boundary point k = (0, 0, 0.5)", "distance_to_the_next_valence_band_eV": 0.15}, "ground_state": {"method": "r²SCAN+rVV10", "program": "dft", "energy_above_hull_meV_per_atom": 248, "magnetic_order": "none"}, "notes_on_the_results": {"notes": ["Electrons, whose edge lies at the zone-boundary point k = (0, 0.5, 0): 1.53 mₑ along b, 3.92 along a and 170 normal to the ab plane, with a harmonic mean of 3.27. Their density-of-states mass, with all bands and valleys, is 4.16 mₑ. At the edge's own wavevector, the next band lies 0.50 eV higher. Among the states within 0.1 eV of the edge, that vertical distance falls to about 0.36 eV.", "Holes, whose edge lies at the zone-boundary point k = (0, 0, 0.5): 5.17 mₑ at 5° from b, 49.1 at 10° from the normal to the bc plane and 160 at 11° from the normal to the ab plane, with a harmonic mean of 13.6. Their density-of-states mass, with all bands and valleys, is 12.0 mₑ. At the edge's own wavevector, the next band lies 0.26 eV lower. Among the states within 0.1 eV of the edge, that vertical distance falls to about 0.15 eV."], "on_the_method": {"known_error": "We have no test on crystals of molecules or on bands as narrow as its electrons' and holes', whose masses depend strongly on the functional, and whose real carriers often hop as small polarons."}}, "run_times": {"this_property": ["r²SCAN+rVV10 single point with band energies, 5 runs (31 atoms, 40 k-points): from 15 s (bands at 114 k-points) to 20 s (bands at 107 k-points) on 16 vCPUs, summing to 86 s.", "BoltzTraP2, band interpolation and Boltzmann transport (31 atoms, 4 bands, 490 irreducible k-points): 5 s on 4 vCPUs (Intel Xeon).", "Together these used 23 vCPU-minutes."]}}